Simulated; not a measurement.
{"formula": "Y6P2Te3Se", "space_group": "C2/m", "property": "band gap", "method": {"name": "HSE06, without phonons or spin–orbit coupling, but for the values that name the coupling", "program": "dft", "known_error": "In our tests HSE06 closed several narrow gaps, of up to 0.3 eV, and an optical one of 0.75 eV. A zero can also be false where the real crystal has a lower symmetry."}, "notes": ["The calculation keeps the crystal's symmetry, so it could miss a gap that needs orbitals or charges to order, or atoms to pair."], "values": {"band_gap_eV": 0.0, "band_gap_with_spin_orbit_eV": 0.0}, "structure": {"cell": {"a": 18.402, "b": 4.127, "c": 8.48, "beta": 105.18}, "sites": [["Y", "4i", 0.1654, 0, 0.6156], ["Y", "4i", 0.1766, 0, 0.0614], ["Y", "4i", 0.4863, 0, 0.258], ["P", "4i", 0.3325, 0, 0.1658], ["Te", "2a", 0, 0, 0], ["Te", "4i", 0.3373, 0, 0.666], ["Se", "2c", 0, 0, 0.5]], "relaxed_in": "r²SCAN+rVV10", "starting_structure": "a calculated one from the Alexandria database"}, "ground_state": {"method": "r²SCAN+rVV10", "program": "dft", "energy_above_hull_meV_per_atom": 8, "band_gap_eV": 0.0, "band_gap_with_spin_orbit_eV": 0.0, "magnetic_order": "none"}, "notes_on_the_results": {"notes": ["When HSE06 is made self-consistent with spin–orbit coupling, there is still no gap."]}, "run_times": {"this_property": ["HSE06 single point with band energies (12 atoms, 80 k-points, bands at 9 k-points): 39 s on 32 vCPUs (AMD EPYC).", "r²SCAN+SOC single point with band energies (12 atoms, 96 k-points, with a search for the band edges over many further k-points): 52 s on 16 vCPUs (AMD EPYC).", "HSE06+SOC single point with band energies (12 atoms, 80 k-points, bands at 4 k-points): 4.5 min on 32 vCPUs (AMD EPYC).", "r²SCAN single point (12 atoms, 36 k-points): 10 s on 4 vCPUs (AMD EPYC).", "r²SCAN single point (12 atoms, 288 k-points): 13 s on 16 vCPUs (AMD EPYC).", "r²SCAN single point with band energies (12 atoms, 160 k-points, bands at 225 k-points): 17 s on 16 vCPUs (AMD EPYC).", "Together these used 3.1 vCPU-hours."]}}